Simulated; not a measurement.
{"formula": "Bi4GeTe7", "space_group": "P-3m1", "property": "relaxed structure and ground state", "method": {"name": "AM05", "program": "VASP 6.6.1", "in_general": "The crystal is relaxed with density functional theory in VASP, a plane-wave PAW code, using AM05, a GGA functional, with spin. DFT starts from a learned potential's guess (PET-MAD or PET-OMat) where that lies near the starting structure, and from the starting structure too where the guess goes far. A few collinear magnetic orders are tried wherever a moment survives, and the relaxation keeps the starting symmetry unless such an order lowers it. All this is at 0 K, for perfectly ordered crystals, without zero-point energy, spin–orbit coupling, a Hubbard U or long-range dispersion forces. VASP gives the energies, forces and stresses, and our own optimiser moves the atoms and the cell, with the stress corrected for the finite cutoff.", "caveats": ["Spin–orbit coupling, which is left out, may narrow or close this gap. In our tests on 266 insulators with bismuth, pooled over methods from PBE and r²SCAN to hybrids and G₀W₀, it took 0.45 eV off the gap in the median, and up to 1.7.", "The real crystal has Ge and Bi partly mixed. This is an ordered model of it."]}, "structure": {"cell": {"a": 4.347, "c": 24.11}, "sites": [["Bi", "2d", "1/3", "2/3", 0.1528], ["Bi", "2d", "1/3", "2/3", 0.4155], ["Ge", "1a", 0, 0, 0], ["Te", "1b", 0, 0, 0.5], ["Te", "2c", 0, 0, 0.2248], ["Te", "2d", "1/3", "2/3", 0.6565], ["Te", "2d", "1/3", "2/3", 0.9328]], "relaxed_in": "AM05", "starting_structure": "a calculated one from the Materials Project", "before_relaxation": {"space_group": "P-3m1", "cell": {"a": 4.383, "c": 24.914}, "sites": [["Bi", "2d", "1/3", "2/3", 0.1505], ["Bi", "2d", "1/3", "2/3", 0.4173], ["Ge", "1a", 0, 0, 0], ["Te", "1b", 0, 0, 0.5], ["Te", "2c", 0, 0, 0.2199], ["Te", "2d", "1/3", "2/3", 0.652], ["Te", "2d", "1/3", "2/3", 0.9335]]}}, "values": {"volume_Å3_per_atom": 32.88, "density_g_per_cm3": 7.58, "formation_energy_eV_per_atom": -0.195, "band_gap_eV": 0.47, "least_direct_gap_eV": 0.47, "magnetic_order": "none"}, "notes_on_the_results": {"notes": ["Relaxed Bi₄GeTe₇: space group P-3m1, 12 atoms in the primitive cell, 32.88 Å³ per atom, 7.58 g/cm³", "Neighbours: Bi1 and Bi2 have 6 Te at 3.05 to 3.25 Å [BiTe₆ octahedron, angles 84 to 92°]. Ge has 6 Te at 2.99 Å [GeTe₆ octahedron, angles 87 to 93°]. Te1 has 6 Bi at 3.23 Å. Te2 and Te3 have 3 Bi at 3.05 Å. Te4 has 3 Ge at 2.99 Å and 3 Bi at 3.25 Å.", "The strongest bonds, judged by their lengths, form layers, and the shortest contact between those is Te–Te at 3.81 Å.", "Formation energy: −0.195 eV per atom, from rhombohedral Bi (space group R-3m), Ge (space group Fd-3m) and trigonal Te (space group P3_121).", "Magnetism: no moments survive from a start with parallel spins.", "Band gap (AM05): 0.47 eV, direct, at A. Spin–orbit coupling, which is left out, may narrow or close this gap. In our tests on 266 insulators with bismuth, pooled over methods from PBE and r²SCAN to hybrids and G₀W₀, it took 0.45 eV off the gap in the median, and up to 1.7."]}, "run_times": {"this_calculation": ["VASP, AM05 single point (12 atoms, 25 k-points, spin-polarised, light settings): 17 min on 16 vCPUs (AMD EPYC).", "The learned potential PET-OMat, finite-difference Hessian to precondition DFT's relaxation, 2 runs (12 atoms): 8 to 10 s each on 4 vCPUs (AMD EPYC).", "VASP, AM05 relaxation, 2 runs (12 atoms): 4.8 min (98 k-points, 4 steps) and 7.1 min (27 k-points, 7 steps) on 16 vCPUs (AMD EPYC).", "VASP, AM05 single point with band energies (12 atoms, 98 k-points, bands at 41 k-points): 3.2 min on 16 vCPUs (AMD EPYC).", "Together these used 8.6 vCPU-hours."]}}